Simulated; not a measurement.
{"formula": "Sr2ZnO3", "space_group": "Pnma", "property": "point defect", "of": {"defect": "F on O's site", "site": ["O", "4c", 0.1655, 0.25, 0.7667]}, "method": {"name": "r²SCAN supercell at one k-point, searched from several starting structures in PBEsol, corrected for its size, and set against HSE06's band edges", "program": "VASP 6.6.1, with our DFT code for the band edges and the permittivity, and pydefect 0.10.1 for the correction", "known_error": "Twenty donors' levels were 0.15 eV from measured ones on average, but the seven deeper than 0.1 eV were 0.4 off and the worst 1.4; formation energies were 0.5 eV off for Schottky and Frenkel pairs, nearly all in halides, and a like calculation of neutral oxygen vacancies was 0.8 eV off."}, "notes": ["Charges from +1 to −1 were calculated, in a supercell of 96 atoms whose images lie 10.0 Å apart. There, at one mean-value k-point, away from Γ, VASP relaxed twelve defect structures with PBEsol, and then, with r²SCAN, the best at each charge that the defect held. A relaxation stops, often at its first step in the second functional, once it is predicted to gain under 4 meV more in the first or 8 meV in the second, and that gain is counted. One that runs out of steps may have up to 50 meV left. The size correction (after Kumagai and Oba) uses a static permittivity of 12.6 to 13.7 by axis. Of three sites it is on the one that is lowest at a charge of +1, by 0.33 and 0.56 eV in PBEsol. Its other charges were started only there, and on another site its levels may differ.", "The remaining notes are on the crystal's structure and ground state.", "The gap in r²SCAN is typically 20 to 30% too narrow, by our tests."], "caution": "Some of these results are doubtful; see the notes after them.", "structure": {"cell": {"a": 7.222, "b": 3.485, "c": 13.917}, "sites": [["Sr", "4c", 0.0912, 0.25, 0.2175], ["Sr", "4c", 0.2196, 0.25, 0.9514], ["Zn", "4c", 0.1121, 0.25, 0.6248], ["O", "4c", 0.0197, 0.25, 0.4], ["O", "4c", 0.1655, 0.25, 0.7667], ["O", "4c", 0.363, 0.25, 0.5711]], "relaxed_in": "r²SCAN", "starting_structure": "a guess, made by putting other elements into another crystal's structure, and relaxing or resizing it with learned potentials"}, "values": {"host_band_gap_eV": 4.3, "stable_charges": [1, 0], "further_charges_may_be_stable": true, "transition_levels": [{"charges": "+1/0", "above_valence_band_eV": null, "below_conduction_band_eV": null}], "formation_energy_with_fermi_level_at_valence_band_top_eV": {"+1": -2.22, "0": null, "-1": 6.6}, "formation_energy_with_fermi_level_in_mid_gap_eV": -0.08, "growth_for_these_energies": {"favours_the_defect": "most", "chemical_potentials_from_elements_at_0_K_eV": {"F": -5.04, "O": -3.31}, "in_equilibrium_with": ["the phases into which the crystal would decompose, in its place", "solid SrO from the Materials Project", "solid SrZnO₂ from the Materials Project", "solid SrF₂ from the Materials Project", "solid Sr₄Zn₅₁ from the Materials Project"]}, "unpaired_electrons": {"+1": 0, "0": 1}}, "ground_state": {"method": "r²SCAN", "program": "our DFT code", "energy_above_hull_meV_per_atom": 6, "magnetic_order": "none"}, "notes_on_the_results": {"notes": ["Aligned by the mean electrostatic potential, HSE06's valence-band top lies 0.79 eV below r²SCAN's, and its conduction-band bottom 0.22 eV above r²SCAN's, whose gap is 3.29 eV with the supercell's settings. Unless it is said below, a deep level stays put while those edges move, so its depth changes by that edge's shift.", "It isn't known whether the defect can turn negative.", "At a charge of +1, it has 5 Sr at 2.57 to 2.62 Å, 1 Zn at 2.73 Å and 1 O at 3.02 Å, where O had 1 Zn at 2.01 Å, 5 Sr at 2.55 to 2.60 Å and 1 O at 3.14 Å. At a charge of 0 the defect has the localised electron. 36% of its orbital is on one Zn, with 35% in all on three O nearby. The Zn's 3 bonds to O, of 1.94 Å, lengthen by between 0.07 and 0.17 Å. The Zn moves 0.48 Å relative to those neighbours.", "At a charge of −1 it or the atoms near it can rearrange, but the best such structure that was found misses being stable by 0.46 eV where it comes nearest: it has 3 Sr at 2.28 to 2.51 Å and 1 Zn at 2.72 Å, where O had 1 Zn at 2.01 Å and 5 Sr at 2.55 to 2.60 Å (of which 2 Sr are now 2.95 Å away), and lies 0.8 Å off the site.", "These energies put the crystal 6 meV per atom above its competing phases of other formulas, which is within the functional's error, so it is taken as level with them, which narrows the chemical potentials' range or fixes them.", "The following capture's numbers are only for information, and aren't settled, since the energy of one of its two charges isn't. At a charge of 0 the defect can capture a hole from the valence-band top, which frees 4.06 eV. The atoms then move, by 4.5 amu^½ Å in mass-weighted distance, and give 1.59 eV to phonons, so the emission peaks at 2.47 eV. Of that relaxation, 0.31 eV is the correction for the cell's size, mostly for the ions' polarisation beyond it. The motion and its forces are only those within the cell. By the forces that set off that motion, the phonons' mean energy is 46 meV, and so the Huang–Rhys factor is 34. That makes the band 0.64 eV wide at half its height in the cold, and 0.76 eV at 300 K. The two states' parabolas cross 0.96 eV up, which is the classical barrier to capture without light. Any error in HSE06's gap passes into these energies.", "At a charge of −1 the extra electrons spread widely from each of the search's usual starting structures that settled in PBEsol, whose conduction band lies too low. So three distorted starting structures were relaxed again at a k-point where that band lies 0.74 eV higher. The lowest structure that kept those electrons localised was relaxed in r²SCAN at the usual k-point, and kept them there too.", "At a charge of 0 the electron is loosely trapped. In our tests such ones came out up to 1.1 eV deeper than in HSE06, so that charge's energy and levels aren't settled.", "These numbers aren't settled, and are only for information. With the Fermi level at the valence-band top, the formation energy came out at 1.84 eV at a charge of 0. A localised carrier's energy is from an orbital of the distorted cell without it, and moves with its band edge from r²SCAN to HSE06. Counted from the valence-band top, the runs put the level (+1/0) at 4.06 eV.", "F₂ and O₂ are taken as no richer than at 1000 K and 1 bar, and all else is at 0 K. With the Fermi level less than 2.22 eV above the valence-band top its energy is below zero, so it would form until it had pushed the Fermi level back.", "Only the nearest neighbours are listed, so longer bonds may be left out. HSE06 often makes so wide a gap too narrow, by a few tenths of an eV or, in the widest, by over 2 eV, so levels may lie further from one edge or both than is given, and one just inside the true gap may be missed. The edges' error also passes into the formation energies of charged states, and of those with a shallow or localised carrier."]}, "run_times": {"this_property": ["Our DFT code, r²SCAN single point (24 atoms, 30 k-points): 18 s on 4 vCPUs (AMD EPYC).", "Our DFT code, HSE06 single point (24 atoms, 24 k-points): 64 s on 16 vCPUs (AMD EPYC).", "Our DFT code, r²SCAN single point with band energies (24 atoms, 72 k-points, bands at 4 k-points): 26 s on 4 vCPUs (AMD EPYC).", "Our DFT code, r²SCAN DFPT Γ-point phonons, permittivity and Born charges with their ground state (24 atoms, 30 k-points, further k-points of its own for the field's response): 78 s on 16 vCPUs (AMD EPYC).", "pydefect, finite-size charge corrections, 15 runs: 2 to 4 s each on 4 vCPUs (AMD EPYC), summing to 45 s.", "Its runs, timed or not, include those on the perfect crystal, and any on an element, but not those behind its hull of competing phases."]}}